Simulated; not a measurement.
{"step": "TiNBr* → TiN* + Br*", "face": "TiN(100)", "about": "Part of a network of reactions for the thermal atomic layer deposition of TiN on itself. The slab was cut from the crystal at rev-vdW-DF2's lattice (a = 4.230 Å), and is 6.4 Å thick, with its lowest 50% of atoms held and N and Ti outermost. In rev-vdW-DF2 it had the lowest surface energy of 6 endings with the film's own formula, of 6 low-index faces that aren't polar, each in its smallest cell. In rev-vdW-DF2's tests of this slab with Cl, CO and an adatom, a finer k-mesh than the energies' moved an energy of adsorption by up to 0.03 eV (1.4%), a wider cell (where the site was the same) by 0.010 eV (0.5%), and more held layers by 0.12 eV (6.2%), where the percentages are of those energies' mean size. Its low work function can bring the program's warning of density in the vacuum, but 7.5 Å more vacuum moved the energies of NH₃, NH₂ and Br by under 0.001 eV (0.1% of their binding). Vibrations are taken on a rigid slab, so by the reduced mass the stretch of a bond to one of its N, other than H's, can be a quarter or more too low.", "method": "Plane-wave PAW DFT in our DFT code. rev-vdW-DF2 made the structures and vibrations, from starts that learned potentials proposed, and r²SCAN+rVV10, optB88-vdW and RPBE are single points on those structures. optB88-vdW is close kin to rev-vdW-DF2, so their agreement shows little, and RPBE has no dispersion, so it binds large fragments too weakly. A star marks what is adsorbed. Each fragment is alone in its cell on a clean face, where a film that grows is crowded and rough. Energies are electronic, with no zero-point energy unless they say so. The slab is Ti48N48, with its lowest 48 atoms held, in a cell of 1.07 nm² by 22.5 Å, with a dipole correction. Its k-mesh is 2×2 shifted for structures and 3×3 for energies, which are extrapolated from a Gaussian smearing of 0.2 eV. Each energy had a search for lower electronic states. rev-vdW-DF2's also tested for a magnet, and the other methods have spin only where it found one. Wavenumbers are with the slab held still, so by the reduced mass the stretch of a bond to one of its atoms is too low, by up to about half where that atom is much the lighter. Reactants and products are each at their lowest found, and apart, from runs that aren't among those timed here. Atoms count as bonded within 1.22 times the sum of their covalent radii plus 0.1 Å, and hollows of different stacking aren't told apart.", "search": "The learned potential PET-MAD began 18 scans and 40 guesses with the bonds half made, and refined the lowest, which it also tried at 24 other places. Another learned potential climbed from 32 copies of the lowest tops. DFT tried 2 of the lowest paths, and a lower one may exist. Moves between sites and conformers are taken to be faster than the step. One calculator jumped between all these structures, which is the likely cause of any warning on its trajectory's energy.", "known_errors": ["Against 15 barriers of small molecules on Ru, Rh, Ir and NiAl, derived from measurements (three are those of functionals that match molecular beams, one of them RPBE), the mean absolute error was 0.41 eV (46% of the mean size) in rev-vdW-DF2, 0.50 (55%) in r²SCAN+rVV10, 0.35 (39%) in optB88-vdW and 0.16 (18%) in RPBE. On average rev-vdW-DF2 put the 7 from the gas 0.56 eV (77%) too low, the 5 splittings on the surface 0.29 eV (31%) too low and the 3 recombinations 0.28 eV (22%) too high. In rev-vdW-DF2, 29 differences between them of over 0.2 eV (0.87 on average) were 58% off, and 86% had the right sign. So rev-vdW-DF2 missed our pass mark (0.2 eV and 25%, with differences under 50% off and 85% right in sign). RPBE met it. Trends between faces are barely tested. No measured case had a halogen, a precursor or a large ligand, or was on Mo or a silicide.", "In all 26 whole reactions that were checked against tabulated enthalpies (of metal halides, carbonyls and RuO₄), all four methods put the way from the gaseous precursor to the film too far uphill, by a mean 1.6 to 1.9 eV a molecule (47% to 57% of the mean size). Their spread doesn't show this error, and how it's shared among the steps is unknown.", "A random 162 steps were searched again on PET-MAD alone, about three times as hard and from another seed. In rev-vdW-DF2 its top was over 0.1 eV lower (about 14% of a typical barrier) in 24, and that much higher in 11. Only 10 of the lower ones were converged saddles that lead to the products, and those were at most 0.5 eV lower.", "As a test of the program alone, VASP made r²SCAN+rVV10 single points on the same structures for 1099 steps of smaller fragments without spin. Its barriers differed from our DFT code's by a mean 0.004 eV (0.6% of their mean size), and by at most 0.03."], "outcome": "The top is a saddle that was converged on DFT's forces, with a negative curvature along its mode. DFT relaxations from its two sides gave the structures before and after it. Those could stop at 0.05 eV/Å, so either may be a shelf and no true minimum.", "top_above_the_reactants_eV": {"rev-vdW-DF2": 1.04, "r²SCAN+rVV10": 1.23, "optB88-vdW": 1.03, "RPBE": 1.11, "range": "0.20 eV, 18% of their mean size (0.20 eV without RPBE)"}, "reaction_energy_eV": {"rev-vdW-DF2": 1.02, "r²SCAN+rVV10": 1.19, "optB88-vdW": 1.01, "RPBE": 1.04, "range": "0.18 eV, 17% of their mean size (0.18 eV without RPBE)", "signs": "agree"}, "rates": {"about": "By transition-state theory, at kT/h over the highest in free energy of the top and the two sides, with no tunnelling, diffusion or count of equivalent paths. Where two fragments meet, a constant is per site, and is to be multiplied by both coverages. The adsorbate's atoms vibrate harmonically on a rigid slab, with imaginary modes and those under 50 cm⁻¹ raised to that, which understates the entropy of what is loosely bound.", "°C": [200, 300, 400], "forward": {"rev-vdW-DF2_zero_point_change_to_the_top_eV": -0.01, "rev-vdW-DF2_prefactor_over_the_top_at_300_°C_per_s": "1.9e+12", "log10_rate_constant_per_s": {"rev-vdW-DF2": [1.2, 3.2, 4.5], "r²SCAN+rVV10": [-0.8, 1.5, 3.1], "optB88-vdW": [1.3, 3.2, 4.6], "RPBE": [0.5, 2.5, 4.0], "range": [2.1, 1.7, 1.5], "range_without_RPBE": [2.1, 1.7, 1.5]}}, "backward": {"rev-vdW-DF2_zero_point_change_to_the_top_eV": 0.0, "rev-vdW-DF2_prefactor_over_the_top_at_300_°C_per_s": "1.4e+12", "log10_rate_constant_per_s": {"rev-vdW-DF2": [11.9, 12.0, 12.0], "r²SCAN+rVV10": [11.7, 11.8, 11.9], "optB88-vdW": [11.9, 12.0, 12.0], "RPBE": [11.4, 11.6, 11.7], "range": [0.5, 0.4, 0.3], "range_without_RPBE": [0.2, 0.2, 0.1]}}}, "in_rev-vdW-DF2": {"apart": {"TiNBr*": "Ti to 1 N and 4 Ti; Br to 1 Ti; N to 1 Ti", "TiN*": "Ti to 1 N and 4 Ti; N to 1 Ti", "Br*": "Br to 1 Ti"}, "along_the_path": {"before": {"eV_against_the_top_on_the_structures_mesh": -1.01, "parting_Ti1–Br2_Å": 2.53, "bonded": "Ti to 1 N and 4 Ti; Br to 1 Ti; N to 1 Ti"}, "top": {"eV_against_the_top_on_the_structures_mesh": 0.0, "parting_Ti1–Br2_Å": 4.1, "bonded": "Ti to 1 N and 4 Ti; Br to 1 Ti; N to 1 Ti"}, "after": {"eV_against_the_top_on_the_structures_mesh": -0.01, "parting_Ti1–Br2_Å": 4.65, "bonded": "Ti to 1 N and 4 Ti; Br to 1 Ti; N to 1 Ti"}}, "at_the_top": {"bonds_to_the_slab_Å": {"Ti1–N(s)": [1.92], "Ti1–Ti(s)": [2.75, 2.92, 3.07, 3.1], "Br2–Ti(s)": [2.64], "N3–Ti(s)": [1.88]}, "own_bonds_Å": {"Ti1–N3": 1.74}, "bader_charge_e": -0.7, "bader_charges_e": {"Ti1": 1.17, "Br2": -0.68, "N3": -1.19}, "work_function_eV": {"clean": 3.17, "with_it": 4.24}, "d_band_centre_of_the_bonded_atoms_when_clean_eV": 0.79, "largest_move_of_a_slab_atom_Å": 0.36, "wavenumbers_cm-1": "15i 54 88 134 187 190 317 572 807", "structure_Å": "Ti1 0.00 0.00 1.94; Br2 3.36 2.26 2.55; N3 -1.68 -0.45 2.03; Ti(s) -2.07 -0.54 0.20; Ti(s) -0.37 2.05 -0.11; Ti(s) 2.24 0.33 -0.13; Ti(s) 0.51 -2.28 -0.10; N(s) 0.08 -0.11 0.03; Ti(s) 3.79 2.79 0.00"}}, "run_times": ["a search for a fragment's poses with the learned potential PET-MAD (99 atoms): 267 s on 16 vCPUs (AMD EPYC).", "a search for a step's saddles with the learned potential PET-MAD (99 atoms): 632 s on 16 vCPUs (Intel Xeon).", "rev-vdW-DF2 search for a saddle and its ends in our DFT code, with the learned potential PET-MAD choosing the steps (99 atoms): 478 s on 16 vCPUs (AMD EPYC).", "rev-vdW-DF2 relaxation of a slab in our DFT code (96 atoms): 72 s on 16 vCPUs (Intel Xeon).", "rev-vdW-DF2 single point on a slab in our DFT code, with a search for lower electronic states, 3 runs (96 to 99 atoms): 50 to 317 s each on 16 vCPUs (AMD EPYC, Intel Xeon).", "r²SCAN+rVV10 single point on a slab in our DFT code, with a search for lower electronic states, 2 runs (96 to 99 atoms): 131 to 136 s each on 16 vCPUs (AMD EPYC).", "optB88-vdW single point on a slab in our DFT code, with a search for lower electronic states, 2 runs (96 to 99 atoms): 65 to 105 s each on 16 vCPUs (Intel Xeon).", "RPBE single point on a slab in our DFT code, with a search for lower electronic states, 2 runs (96 to 99 atoms): 39 to 47 s each on 16 vCPUs (AMD EPYC, Intel Xeon).", "searches for saddles and their ends with a learned potential, and not DFT (99 atoms): 17 s on one shared H100.", "rev-vdW-DF2 force constants of an adsorbate by finite differences in our DFT code (99 atoms): 801 s on 16 vCPUs (Intel Xeon)."]}